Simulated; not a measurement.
{"formula": "K2S3O6", "space_group": "Pnma", "property": "band gap under pressure", "method": {"name": "r²SCAN, from cells of slightly less and more volume with the shape and atoms relaxed, at 0 K", "program": "dft", "known_error": "In our tests of r²SCAN on nine mostly stiff crystals without moments, the gap's dE/d ln V was on average 1.0 eV from the measured one and its dE/dP 7 meV per GPa, though a soft crystal's error per GPa can be many times that."}, "notes": ["The remaining notes are on the crystal's structure and ground state.", "The gap in r²SCAN is typically 20 to 30% too narrow, by our tests."], "caution": "Some of these results are doubtful; see the notes after them.", "values": {"gap_slope_with_pressure_meV_per_GPa": -34.4, "gap_slope_with_log_volume_eV": 0.61, "least_direct_gap_slope_with_log_volume_eV": 0.61, "hydrostatic_bulk_modulus_GPa": 17.8}, "structure": {"cell": {"a": 9.818, "b": 5.726, "c": 13.676}, "sites": [["K", "4c", 0.1316, 0.25, 0.0907], ["K", "4c", 0.1769, 0.25, 0.7608], ["S", "4c", 0.031, 0.25, 0.3219], ["S", "4c", 0.0926, 0.25, 0.4703], ["S", "4c", 0.305, 0.25, 0.4699], ["O", "4c", 0.3255, 0.25, 0.576], ["O", "4c", 0.3836, 0.25, 0.1648], ["O", "8d", 0.0826, 0.0376, 0.2764], ["O", "8d", 0.1448, 0.5381, 0.9228]], "relaxed_in": "r²SCAN", "starting_structure": "a calculated one from the Materials Project"}, "ground_state": {"method": "r²SCAN", "program": "dft", "energy_above_hull_meV_per_atom": 41, "band_gap_eV": 4.04, "magnetic_order": "none"}, "notes_on_the_results": {"notes": ["With 2% less and more volume (steps of 0.02 in ln V), and the shape and atoms relaxed, the pressure changes by +0.38 and −0.33 GPa, which is a bulk modulus of 17.8 GPa. Each 1% of volume changes a by 0.16%, b by 0.26% and c by 0.58%.", "The r²SCAN gap changes by −12 meV when squeezed and by +12 meV when stretched, so dE/d ln V is 0.61 eV and dE/dP is −34.4 meV per GPa.", "The gap stays direct, so the least direct gap has nearly the same slope.", "A slope of under 1 eV in the volume is within the method's error, so even its sign is unsure."]}, "run_times": {"this_property": ["r²SCAN relaxation in a fixed cell, 8 runs (44 atoms, 60 k-points): from 43 s (1 step) to 3.4 min (7 steps) on 16 vCPUs, summing to 13 min.", "r²SCAN single point with band energies, 3 runs (44 atoms, bands at 68 k-points): from 37 s (16 k-points) to 53 s (12 k-points) on 16 vCPUs (Intel Xeon), summing to 2.4 min.", "Together these used 4.0 vCPU-hours."]}}